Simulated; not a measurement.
{"formula": "BaCa2Y6O12", "space_group": "P-6", "property": "dielectric response", "method": {"name": "r²SCAN perturbation theory, at 0 K", "program": "dft", "known_error": "In our tests against measurements, in r²SCAN, electronic permittivities of main-group and closed-shell compounds were typically 4% too high (65 crystals), and static ones from 20 to 40 were 16% off (20, mostly measured at room temperature)."}, "notes": ["The indices and the reflectance, at normal incidence, hold well below the gap and above the vibrations, and the polarisability is by Clausius and Mossotti's relation. A single permittivity is a mean over directions, and the single index and the reflectance follow from the mean electronic permittivity. The principal indices are listed lowest first, and the birefringence is their spread.", "Tensors have x along a and y in the plane of a and b, and a Born tensor is that of the atom at its site's listed position, with a row for each direction of the field. An element's sites are numbered in the structure's order.", "The listed frequencies are harmonic, at Γ and transverse, with each degenerate set given once. Stability away from Γ wasn't calculated.", "The static permittivity is for a cell that keeps its shape, so it leaves out any part from a piezoelectric strain.", "The remaining notes are on the crystal's structure and ground state.", "The gap in r²SCAN is typically 20 to 30% too narrow, by our tests."], "structure": {"cell": {"a": 10.207, "c": 3.379}, "sites": [["Ba", "1a", 0, 0, 0], ["Ca", "1c", "1/3", "2/3", 0], ["Ca", "1f", "2/3", "1/3", 0.5], ["Y", "3j", 0.0008, 0.3481, 0], ["Y", "3k", 0.3471, 0.3467, 0.5], ["O", "3j", 0.1125, 0.8051, 0], ["O", "3j", 0.5288, 0.3922, 0], ["O", "3k", 0.1315, 0.5261, 0.5], ["O", "3k", 0.2777, 0.0985, 0.5]], "relaxed_in": "r²SCAN", "starting_structure": "a calculated one from the Materials Project"}, "values": {"static_permittivity": 21.6, "electronic_permittivity": 3.92, "ionic_permittivity": 17.7, "refractive_index": 1.98, "principal_refractive_indices": [1.969, 1.969, 2.001], "birefringence": 0.031, "reflectance_below_the_gap": 0.108, "electronic_polarisability_Å3_per_formula_unit": 35.9, "static_permittivity_tensor": [[21.6, 0, 0], [0, 21.6, 0], [0, 0, 21.6]], "electronic_permittivity_tensor": [[3.88, 0, 0], [0, 3.88, 0], [0, 0, 4.0]], "born_charges_e": [{"site": "Ba", "mean": 2.72, "tensor": [[3.05, 0.04, 0], [-0.04, 3.05, 0], [0, 0, 2.06]]}, {"site": "Ca1", "mean": 2.47, "tensor": [[2.43, 0.01, 0], [-0.01, 2.43, 0], [0, 0, 2.54]]}, {"site": "Ca2", "mean": 2.47, "tensor": [[2.38, 0.05, 0], [-0.05, 2.38, 0], [0, 0, 2.65]]}, {"site": "Y1", "mean": 3.75, "tensor": [[3.63, -0.28, 0], [-0.26, 3.68, 0], [0, 0, 3.94]]}, {"site": "Y2", "mean": 3.71, "tensor": [[3.34, 0.13, 0], [0.18, 3.72, 0], [0, 0, 4.06]]}, {"site": "O1", "mean": -2.56, "tensor": [[-2.21, -0.42, 0], [-0.43, -2.88, 0], [0, 0, -2.59]]}, {"site": "O2", "mean": -2.46, "tensor": [[-2.36, -0.06, 0], [-0.04, -2.42, 0], [0, 0, -2.6]]}, {"site": "O3", "mean": -2.45, "tensor": [[-2.29, 0.09, 0], [0.07, -2.45, 0], [0, 0, -2.61]]}, {"site": "O4", "mean": -2.54, "tensor": [[-2.36, 0.42, 0], [0.43, -2.63, 0], [0, 0, -2.62]]}], "infrared_active_frequencies_cm-1": [44, 86, 96, 111, 116, 134, 138, 165, 233, 243, 253, 286, 289, 304, 306, 347, 360, 422, 429, 433, 557, 620], "permittivity_that_each_adds": [0.64, 0.02, 0.06, 0.36, 5.28, 0.3, 0.03, 0.39, 0.2, 0.7, 4.29, 1.91, 0.74, 1.64, 0.06, 0.03, 0.25, 0.35, 0.18, 0.22, 0.02, 0.02], "other_optical_frequencies_cm-1": [98, 110, 112, 117, 173, 212, 222, 259, 295, 325, 354, 362, 391, 428, 474, 491, 505, 596], "highest_polar_longitudinal_frequency_cm-1": 633}, "ground_state": {"method": "r²SCAN", "program": "dft", "energy_above_hull_meV_per_atom": 39, "magnetic_order": "none"}, "notes_on_the_results": {"notes": ["Of the 17.7 that the ions add to the mean permittivity, 5.28 comes from the vibration at 116 cm⁻¹ (kinetic energy 42% O, 26% Ba and 23% Y), 4.29 from that at 253 cm⁻¹ (81% O and 16% Y) and 1.91 from that at 286 cm⁻¹ (45% O, 40% Y and 12% Ca). The lowest vibration that adds 0.1 or more is at 44 cm⁻¹ (84% Ba and 11% Y), and adds 0.64. The polar vibrations' mean frequency, weighted by what each adds and taken over inverse squares, is 138 cm⁻¹.", "The lowest optical vibration's kinetic energy is 84% Ba and 11% Y, and the highest one's 93% O."]}, "run_times": {"this_property": ["r²SCAN DFPT Γ-point phonons, permittivity and Born charges with their ground state (21 atoms, 63 k-points, further k-points of its own for the field's response): 92 s on 16 vCPUs (Intel Xeon)."]}}